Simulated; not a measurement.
{"formula": "NiRhZn4", "space_group": "C2/m", "property": "Bader charges", "method": {"name": "r²SCAN, with Bader's analysis of the density", "program": "our DFT code", "known_error": "In our tests on over 100 crystals, our DFT code's and VASP's mean charges of an element differed by 0.01 e in the median, and by about 0.3 e at most, in perchlorates, where our DFT code's match a calculation with all the electrons."}, "notes": ["A Bader charge is not an oxidation state: in a salt it's usually smaller, and in an alloy it also counts how the atoms share the space.", "Our own script averages the atoms' charges, and gives any maximum of the density on a bond between two like atoms of a non-metal or metalloid to those atoms.", "Electrons between the atoms, as in an electride, count as an atom's unless the density has a maximum there."], "structure": {"cell": {"a": 8.483, "b": 3.5, "c": 5.51, "beta": 108.87}, "sites": [["Ni", "2a", 0, 0, 0], ["Rh", "2c", 0, 0, 0.5], ["Zn", "4i", 0.3374, 0, 0.1621], ["Zn", "4i", 0.3385, 0, 0.6763]], "relaxed_in": "r²SCAN", "starting_structure": "a calculated one from the Alexandria database"}, "values": {"mean_charges_e": {"Ni": -0.27, "Rh": -0.71, "Zn": 0.24}, "mean_basin_volumes_Å3": {"Ni": 12.8, "Rh": 17.1, "Zn": 11.9}}, "ground_state": {"method": "r²SCAN", "program": "our DFT code", "energy_above_hull_meV_per_atom": 72, "magnetic_order": "none"}, "run_times": {"this_property": ["Our DFT code, r²SCAN single point with Bader charges (6 atoms, 1,323 k-points): 52 s on 4 vCPUs (AMD EPYC)."]}}